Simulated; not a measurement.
{"formula": "CePt2Si2", "space_group": "P4/nmm", "property": "orbital make-up of the electronic states", "method": {"name": "r²SCAN, with Löwdin's projections of the states", "program": "our DFT code", "known_error": "In our tests on 61 crystals, our DFT code and VASP agreed within 0.05 eV on a centre and 1 point on a share nine times in ten, but another choice of orbitals often changes a share by 10 to 60% of itself, and typically moves a centre by 0.1 eV, or by 0.3 for an early metal's d and 0.7 for a metal's p."}, "notes": ["Our DFT code projects the states on free atoms' orbitals, made orthogonal by Löwdin's method, and our own script averages over energy, so counts and shares are approximate.", "A shell's centre is the mean energy of the middle 80% of its filled states, over all its element's atoms, and its marks are the means around their 10% and 90% points. Its count includes its share of the bonds, so a formally empty shell has one too.", "Energies are from the Fermi level, and states are counted down to −12 eV, or −17 for Ce 5d and Si 3p. A shell may have gaps between its marks, so its centre is a mean and needn't be a level. Weight in a distant band can pull a mark far out, and the centre too.", "Densities of states are of both spins, and are converged to about 5%, except beside narrow peaks and in dips. Those at the Fermi level are averaged over about 0.1 eV, so beside a steep edge they take in its tail.", "The rest of the states lies in shells that aren't named, such as most elements' outer s, or in no orbital, as between the atoms. Most metals' empty p shells aren't projected on, so their neighbours' counts and shares take in part of that weight.", "The d shell of Ce is wide enough to take in part of the neighbours' states, so its weight in the filled states and at the Fermi level can be too high.", "These states are calculated without spin–orbit coupling, which would split Ce 4f and Pt 5d.", "The remaining notes are on the crystal's structure and ground state.", "r²SCAN leaves the 4f electron of trivalent Ce at the Fermi level, which can make an insulator a metal. A partly filled 4f shell has several states in r²SCAN, and a calculation can end in one that is up to 0.1 eV per atom above the lowest.", "r²SCAN can give a metal moments that are too large, or that the real one lacks, and can choose the wrong order."], "structure": {"origin_choice": 2, "cell": {"a": 4.271, "c": 9.774}, "sites": [["Ce", "2c", 0.25, 0.25, 0.2561], ["Pt", "2a", 0.75, 0.25, 0], ["Pt", "2c", 0.25, 0.25, 0.6208], ["Si", "2b", 0.75, 0.25, 0.5], ["Si", "2c", 0.25, 0.25, 0.8695]], "relaxed_in": "r²SCAN", "starting_structure": "a calculated one from the Materials Project"}, "values": {"filled_shells": {"Ce 5d": {"electrons_per_atom": 2.4, "centre_eV": -2.96, "lower_mark_eV": -8.3, "upper_mark_eV": -0.4}, "Ce 4f": {"electrons_per_atom": 1.1, "centre_eV": -0.49, "lower_mark_eV": -2.5, "upper_mark_eV": -0.1}, "Pt 5d": {"electrons_per_atom": 8.9, "centre_eV": -4.37, "lower_mark_eV": -6.4, "upper_mark_eV": -2.2}, "Si 3p": {"electrons_per_atom": 2.8, "centre_eV": -4.01, "lower_mark_eV": -7.1, "upper_mark_eV": -0.7}}, "states_at_the_fermi_level_per_eV_per_atom": 0.59, "mean_states_per_eV_per_atom_in_ranges_from_the_fermi_level": {"−1.5 to 0 eV": 0.61, "−0.3 to 0 eV": 0.72, "0 to 0.3 eV": 0.53, "0 to 1.5 eV": 1.66}, "shares_at_the_fermi_level_percent": {"Ce 4f": 35, "Si 3p": 21, "Pt 5d": 19, "Ce 5d": 17, "the rest": 8}, "states_at_the_fermi_level_per_eV_per_atom_of_its_element": {"Ce 5d": 0.5, "Ce 4f": 1.04, "Pt 5d": 0.28, "Si 3p": 0.3}}, "ground_state": {"method": "r²SCAN", "program": "our DFT code", "energy_above_hull_meV_per_atom": 0, "magnetic_order": "antiferromagnetic"}, "notes_on_the_results": {"notes": ["Within 1.5 eV of the Fermi level the density of states, per eV and atom and averaged over about 0.1 eV, is highest (4.41) at +1.35 eV. Within 1.5 eV of the Fermi level it is lowest (0.45) at −1.15 eV."]}, "run_times": {"this_property": ["Our DFT code, r²SCAN single point with density of states (20 atoms, 144 k-points, 847-point k-mesh for the density of states, spin-polarised): 4.1 min on 16 vCPUs (AMD EPYC)."]}}